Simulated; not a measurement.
{"formula": "EuOsO4", "space_group": "P-1", "property": "Mössbauer parameters", "of": {"nucleus": "189Os"}, "method": {"name": "r²SCAN", "program": "dft", "known_error": "These runs use the DFT code's usual PAW data, as the ground state did."}, "notes": ["The parameters are for atoms at rest. Velocities are for the γ ray of 36.2 keV. The coupling is eQVzz, for the ground level's tabulated quadrupole moment Q of +860 mb (Stone, IAEA, INDC(NDS)-0833, 2021). A site's number counts its element's sites in the structure's order.", "The hyperfine field rests on the calculated magnetic order, leaves out its orbital and dipolar parts, which can be as large, and isn't given as a value. It has hardly been tested at this nucleus, and may be several times off.", "The isomer shift is against a source of ¹⁸⁹Ir, from the density at the nucleus by a straight line that is fitted to the measured shifts of 5 sites. So few sites, none of them in an alloy, make the known error itself unsure, and three of them are complex ions, which we calculated in salts of our own choice. We haven't compared this nucleus's calculated couplings with measured ones.", "Spin–orbit coupling is left out, which can move the gradients at and beside Eu and Os. In our tests it moved some heavy elements' by next to nothing, and Bi's in Bi₂Se₃ by over half.", "The gradients are those of the magnetic state, whose order, uneven filling of the orbitals or slight distortion can give a site a gradient or an asymmetry that the structure's symmetry forbids.", "The gradient at Os depends on how its open d shell is filled, which spin–orbit coupling, left out here, can change. In our tests on four salts of Fe with nearly degenerate d orbitals, the splittings were mostly 1.6 to 3 times too large.", "The remaining notes are on the crystal's structure and ground state.", "r²SCAN can make the volume of a compound of divalent Eu 5% too small. It also binds trivalent Eu too weakly, by about 0.6 eV for each Eu atom beyond its usual error, in our test against measurement.", "r²SCAN can give a metal moments that are too large, or that the real one lacks, and can choose the wrong order."], "caution": "The crystal's structure or ground state is in some doubt; see the notes after the results.", "values": {"sites": {"Os1": {"isomer_shift_mm_per_s": -0.3, "quadrupole_coupling_mm_per_s": -8.07, "Vzz_1e21_V_per_m2": -11.3, "asymmetry": 0.77, "Vzz_axis": "towards a neighbouring O", "contact_hyperfine_field_T": null}, "Os2": {"isomer_shift_mm_per_s": 0.02, "quadrupole_coupling_mm_per_s": 6.06, "Vzz_1e21_V_per_m2": 8.51, "asymmetry": 0.76, "Vzz_axis": "at 77° to its shortest bond (to O)", "contact_hyperfine_field_T": null}}, "mean_isomer_shift_mm_per_s": -0.14}, "structure": {"cell": {"a": 5.448, "b": 7.51, "c": 7.614, "alpha": 78.67, "beta": 86.77, "gamma": 89.87}, "sites": [["Eu", "2i", 0.2037, 0.4036, 0.318], ["Eu", "2i", 0.2601, 0.8979, 0.3685], ["Os", "2i", 0.2458, 0.2952, 0.8308], ["Os", "2i", 0.2814, 0.7982, 0.8335], ["O", "2i", 0.024, 0.8698, 0.6664], ["O", "2i", 0.0547, 0.3253, 0.6177], ["O", "2i", 0.0588, 0.7859, 0.0405], ["O", "2i", 0.1746, 0.5496, 0.8299], ["O", "2i", 0.3565, 0.0507, 0.8258], ["O", "2i", 0.4189, 0.2897, 0.0479], ["O", "2i", 0.465, 0.635, 0.3132], ["O", "2i", 0.4985, 0.1765, 0.3835]], "relaxed_in": "r²SCAN", "starting_structure": "a guess, made by putting other elements into another crystal's structure, and relaxing or resizing it with learned potentials"}, "ground_state": {"method": "r²SCAN", "program": "dft", "energy_above_hull_meV_per_atom": 0, "magnetic_order": "ferrimagnetic", "kind_of_order_is_decided_in_this_method": false}, "notes_on_the_results": {"notes": ["At Os1 the calculation gives a contact hyperfine field of −86.3 T, counted as positive along the crystal's net spin moment.", "At Os2 the calculation gives a contact hyperfine field of +98.4 T, counted as positive along the crystal's net spin moment.", "By Löwdin's projections in the DFT code, Os1's d orbitals hold 5.68 electrons, and dxy + dx²−y² − (dxz + dyz)/2 − dz² is +0.05, with z along the axis of Vzz; Os2's d orbitals hold 5.74 electrons, and dxy + dx²−y² − (dxz + dyz)/2 − dz² is +0.01, with z along the axis of Vzz. These counts move charge from anions to cations, so they compare only between sites with like neighbours, and to about 0.03 electron. A positive imbalance makes Vzz more positive, but uneven p orbitals, which aren't counted, often outweigh it.", "The remaining notes are on the crystal's structure and ground state.", "The crystal's relaxation moved far from the starting structure.", "The crystal's relaxation began in space group P2_1/c with 24 atoms in the primitive cell, and didn't keep that symmetry.", "Its Eu has a moment of about 6 μB, which marks it as trivalent, or nearly so. The real trivalent ion has no moment in its ground state, since its orbital moment, which is left out here, cancels its spin. r²SCAN also puts its one empty majority-spin 4f level at or just above the Fermi level, which closes any real gap or makes it far too narrow.", "The magnetic order is undecided, since the lowest states are too close to rank with confidence.", "r²SCAN puts europium's filled 4f states too high, which often closes a gap, and then makes its magnetic order unreliable. In that functional the crystal's electrons nearly fill whole bands, so the real one may well be a semiconductor.", "The ground state leaves out spin–orbit coupling, which is strong on Os, and can change or remove the moments, and with them the order and any gap.", "A further run with spin–orbit coupling ended with markedly other moments than the ground state's, which may or may not be the coupling's doing."]}, "run_times": {"this_property": ["r²SCAN single point with electric field gradients (24 atoms, 648 k-points, spin-polarised): 4.2 min on 16 vCPUs (Intel Xeon).", "r²SCAN single point with electric field gradients on a coarser k-mesh as a check (24 atoms, 300 k-points, spin-polarised): 4.2 min on 16 vCPUs (Intel Xeon).", "r²SCAN single point (24 atoms, 280 k-points, spin-polarised): 8.5 min on 16 vCPUs (Intel Xeon).", "Together these used 4.5 vCPU-hours."]}}